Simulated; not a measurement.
{"formula": "Li2GeF6", "space_group": "P321", "property": "second-order optical susceptibility", "method": {"name": "r²SCAN perturbation theory to third order, for the electrons at low frequency with the ions held", "program": "The DFT code, with our own scripts for the figures over directions", "known_error": "In our tests on 17 crystals with gaps over 1.5 eV in r²SCAN, a main entry was typically 15% from the one measured with infrared light and at worst 3 times it, in NaNO₂, and small entries were far rougher."}, "notes": ["The response has local fields but no excitons, and keeps r²SCAN's own gap, which is about 7.5 eV on its k-mesh, though a mesh can miss the band edges.", "d is half of χ⁽²⁾, in Voigt's notation with x along a and z along c. Symmetry, and Kleinman's at low frequency, gives the entries that aren't listed, and all change sign in the inverted crystal.", "A powder's d is Kurtz and Perry's root mean square over orientations, which ignores phase matching. The largest d is a size, without its sign.", "Miller's ratio is the powder's d over the cube of the mean linear susceptibility.", "The remaining notes are on the crystal's structure and ground state.", "The gap of a halide in r²SCAN is typically 25 to 35% too narrow, by our tests."], "structure": {"cell": {"a": 8.371, "c": 4.566}, "sites": [["Li", "3e", 0.3664, 0, 0], ["Li", "3f", 0.7012, 0, 0.5], ["Ge", "1a", 0, 0, 0], ["Ge", "2d", "1/3", "2/3", 0.4908], ["F", "6g", 0.0968, 0.2053, 0.2216], ["F", "6g", 0.1288, 0.5788, 0.2676], ["F", "6g", 0.2235, 0.4611, 0.7132]], "relaxed_in": "r²SCAN", "starting_structure": "a measured one from the Crystallography Open Database"}, "values": {"powder_d_pm_per_V": 0.01, "largest_d_with_pump_and_harmonic_polarised_alike_pm_per_V": 0.01, "light_polarised_for_that_d": "along a", "d_pm_per_V": {"d11": -0.01}, "refractive_indices_for_light_polarised": {"across c": 1.432, "along c": 1.419}, "miller_ratio_pm_per_V": 0.007}, "ground_state": {"method": "r²SCAN", "program": "dft", "energy_above_hull_meV_per_atom": 0, "magnetic_order": "none"}, "run_times": {"this_property": ["r²SCAN DFPT Raman tensors and χ⁽²⁾ with their ground state (27 atoms, 16 k-points, 45-point k-mesh for the density and further k-points of its own for the field's response): 5 s on one H100 GPU."]}}